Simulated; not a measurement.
{"formula": "RbPbBeBr5", "space_group": "C2/c", "property": "relaxed structure and formation energy", "method": {"name": "r²SCAN+rVV10", "program": "dft"}, "notes": ["A learned potential took the relaxation's first steps, and DFT finished it. No distortion of lower symmetry was looked for, except any that an order of spins or orbitals brings, so the crystal may be unstable against one.", "The values with spin–orbit coupling rest on a further run, with no atom moved. All the others leave it out. In our tests on four compounds of Pb, formation energies lay 0.12 eV per atom below measured enthalpies on average without the coupling, and 0.03 below with it.", "The hull is built from a list of measured and predicted phases of these elements, in the same method. Most of those were relaxed by a learned potential and then loosely by DFT, which in a few left the potential's cell as it was.", "Without spin–orbit coupling, which lowers free atoms of Tl, Pb, Bi and Po, the cohesive energy is too high.", "A label such as Br1 counts that element's sites, in the structure's order.", "The formation energy is relative to bcc Rb, fcc Pb, hcp Be and solid Br₂.", "Our list of phases has no other structure of this formula, so none was compared.", "Without spin–orbit coupling, the gap in r²SCAN+rVV10 of a halide of Tl or Pb is typically about 10% too narrow.", "With spin–orbit coupling a gap in r²SCAN+rVV10 is usually too narrow, so it needn't be nearer the real one than the gap without."], "structure": {"cell": {"a": 9.393, "b": 12.648, "c": 10.132, "beta": 115.51}, "sites": [["Rb", "4e", 0, 0.3653, 0.25], ["Pb", "4a", 0, 0, 0], ["Be", "4e", 0, 0.69, 0.25], ["Br", "4e", 0, 0.1086, 0.25], ["Br", "8f", 0.1224, 0.2144, 0.65], ["Br", "8f", 0.167, 0.4101, 0.9305]], "relaxed_in": "r²SCAN+rVV10", "before_relaxation": {"source": "a calculated one from the Alexandria database", "space_group": "C2/c", "cell": {"a": 9.677, "b": 12.714, "c": 10.618, "beta": 115.55}, "sites": [["Rb", "4e", 0, 0.3589, 0.25], ["Pb", "4a", 0, 0, 0], ["Be", "4e", 0, 0.689, 0.25], ["Br", "4e", 0, 0.0984, 0.25], ["Br", "8f", 0.1162, 0.2151, 0.6501], ["Br", "8f", 0.1665, 0.4124, 0.9184]]}}, "values": {"formation_energy_eV_per_atom": -1.29, "energy_above_hull_meV_per_atom": 66, "cohesive_energy_eV_per_atom": 3.19, "band_gap_eV": 3.36, "gap_is_direct": false, "least_direct_gap_eV": 3.56, "density_g_per_cm3": 4.29, "volume_Å3_per_atom": 33.95, "magnetic_order": "none", "formation_energy_with_spin_orbit_eV_per_atom": -1.253, "band_gap_with_spin_orbit_eV": 2.77, "least_direct_gap_with_spin_orbit_eV": 2.92, "dimensions_of_bonding": 3, "is_polar": false, "nearest_neighbours_Å": {"Be–Br": 2.19, "Pb–Br": 2.88, "Rb–Br": 3.25}, "neighbours": {"Rb": "9 Br (5 at 3.25 to 3.40 and 4 at 4.17 to 4.20 Å) and 1 Be at 4.11 Å", "Pb": "6 Br (2 at 2.88, 2 at 3.08 and 2 at 3.11 Å) [PbBr₆ octahedron, angles 83 to 97°]", "Be": "4 Br (2 at 2.19 and 2 at 2.22 Å) [BeBr₄ tetrahedron, angles 105 to 113°]", "Br1": "2 Pb at 2.88 Å (123° apart) and 1 Rb at 3.25 Å", "Br2": "1 Be at 2.19 Å, 1 Pb at 3.08 Å and 2 Rb at 3.40 and 4.17 Å", "Br3": "1 Be at 2.22 Å, 1 Pb at 3.11 Å and 2 Rb at 3.38 and 4.20 Å"}, "lowest_mixture_of_other_formulas": [{"formula": "RbBeBr3", "space_group": "C2/m", "share_of_atoms": 0.625, "formation_energy_eV_per_atom": -1.536, "structure_is_from": "OQMD"}, {"formula": "PbBr2", "space_group": "Pnma", "share_of_atoms": 0.375, "formation_energy_eV_per_atom": -1.055, "structure_is_from": "the Materials Project"}], "energy_above_that_mixture_meV_per_atom": 66}, "notes_on_the_results": {"notes": ["Through its 6 Br, Pb shares corners with 2 Pb (Pb–Br–Pb 123°) and 4 Be. Through its 4 Br, Be shares corners with 4 Pb. That count leaves out Rb.", "No moments survive from a start with parallel spins.", "The band gap is indirect, from the zone-boundary point k = (0, 1, 0) to Γ. The least direct gap lies at the zone-boundary point k = (0.5, 0.5, 0). Here k is in the reciprocal axes of the conventional cell."], "on_the_method": {"known_error": "On compounds with a large volume per atom in our tests, it missed measured formation enthalpies by 0.06 eV per atom and volumes by 1.7% on average. Its competing phases and elements may have used any of our builds. Put on one zero, their energies agreed within 0.13 meV per atom in nine of ten, but about one magnetic run in fifty ended in another state."}}, "run_times": {"relaxation_and_ground_state": ["The learned potential PET-MAD, first guess at the structure, which DFT may not use (16 atoms): 10 s on 4 vCPUs (Intel Xeon).", "r²SCAN+rVV10 single point, 2 runs (16 atoms): 8 s (3×3×3 k-mesh, spin-polarised) and 13 s (84 k-points) on 16 vCPUs (Intel Xeon).", "r²SCAN+rVV10 single point (16 atoms, 16 k-points): 8 s on 4 vCPUs (Intel Xeon).", "r²SCAN+rVV10 relaxation (16 atoms, 3×3×3 k-mesh, 7 steps): 18 s on 16 vCPUs (Intel Xeon).", "r²SCAN+rVV10 single point with band energies, 2 runs (16 atoms, 3×3×3 k-mesh): 6 s (bands at 52 k-points) and 8 s (bands at 40 k-points) on 16 vCPUs.", "r²SCAN+rVV10+SOC single point with band energies, 2 runs (16 atoms, 16 k-points): 8 s (bands at 11 k-points) and 18 s (with a search for the band edges over many further k-points) on 16 vCPUs.", "Together these used 22 vCPU-minutes."]}}